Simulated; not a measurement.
{"title": "As in place of Si, by its depth in Si(111)-2×2 with adatoms", "sort": "surface segregation", "process": "epitaxy on Si from the vapour, or its doping, pretreatment or contamination", "equation": "As (deep) + Si (shallow) → As (shallow) + Si (deep)", "surface": "Si(111)-2×2 with adatoms: one adatom over a second-layer atom (the T4 site) and one rest atom in each 2×2 unit, as a model of the clean face's larger reconstruction. It is clean.", "series": [{"series": "surface segregation, as the face changes (dopant: As; crystal: Si; cover: none)", "what_changes": "the face", "here": "(111)-2×2 with adatoms"}, {"series": "surface segregation, as the dopant changes (crystal: Si; face: (111)-2×2 with adatoms; cover: none)", "what_changes": "the dopant", "here": "As"}, {"series": "surface segregation, as the crystal changes (dopant: As; face: (111)-2×2 with adatoms; cover: none)", "what_changes": "the crystal", "here": "Si"}], "method": {"slab": "The slab has 10 atomic layers, and was built at the bulk's r²SCAN+rVV10 lattice constants. Its lowest two layers are held, as is the underside's ending of H. The top's reconstruction and cover were chosen, and weren't tested against others. The dopant was relaxed from the lattice's sites. No other form, such as an interstitial, was searched for. For this record DFT relaxed all but the 36 held atoms of the slab's 135 (Si₁₂₂AsH₁₂), in a periodic cell of 13.31 by 13.31 Å at 60° (1.54 nm²) that is 27.5 Å high.", "dft": "Plane-wave PAW DFT in our DFT code, with a cutoff of 510 eV (around which the plane waves fade out), a 2×2 mesh of k-points shifted from Γ by 0.5 and 0.5 of a step, Gaussian smearing of 0.02 eV and a dipole correction. Structures were converged on r²SCAN+rVV10's own forces, to 0.03 eV/Å unless a doubt says otherwise, by our optimiser, in which a learned potential only chooses the next point. Each energy is then a single point with a search for lower electronic states, magnetic ones included. The values in HSE06-D3(BJ), rev-vdW-DF2 and RPBE are such single points on r²SCAN+rVV10's structures, and not those methods' own minima or saddles. RPBE has no dispersion term, so can put a state that dispersion binds, as it does a large adsorbed molecule, far too high.", "search": "Each slab was relaxed by DFT from the built lattice, with no search for rebuilt forms, so a lower form may exist.", "warnings": "The optimiser's points go through the program's interface for dynamics, which can warn of a trajectory's energy whenever the search jumps to an unrelated structure. A real change of electronic state at a given structure shows against its single point, and is then listed as a doubt."}, "known_errors": ["This sort of step missed our check against measurements. Against 6 measured segregation enthalpies on Si(001) and Ge(001), r²SCAN+rVV10 was off by 0.29 eV on average (53% of their mean size), and too low in 4. On the same structures the error was 0.30 eV (53%) in HSE06-D3(BJ), 0.26 eV (47%) in rev-vdW-DF2, 0.28 eV (51%) in RPBE. Of 9 differences over 0.3 eV between those cases, r²SCAN+rVV10 had the right sign in 8, and was off by 0.39 eV (72%) on average. The references are all one laboratory's, from growth that may not have reached equilibrium, and no compound was checked.", "On our structures, mostly of non-metals, VASP's single points repeated 133 of r²SCAN+rVV10's barriers to 0.008 eV on average (1% of their mean size), and 159 reaction energies to 0.012 eV (1%). A finer k-mesh moved such values by under 0.01 eV on average (under 1%), and by 0.17 eV at most.", "Segregation energies can depend more on the k-mesh than that average, where the dopant gives a carrier. A dopant can also give its carrier to the surface's own states, and its energy then needn't have levelled off by the deep reference's layer.", "Energies are electronic ones, extrapolated to no smearing, with no zero-point, thermal or entropy terms and no spin–orbit coupling. They hold for this slab and coverage, and the slab's size wasn't varied for this case."], "doubts": ["Some of these results are doubtful; see the notes after them."], "values": [{"quantity": "segregation energy to an adatom's place", "definition": "The neutral slab's energy with the As atom there, less that with it in the sixth atomic layer, so it's negative where the shallower site is favoured. There is one As atom to 154 Å² of the face, so neither state is the dilute bulk's. Where a layer has several such sites, the lowest counts.", "eV": {"r²SCAN+rVV10": -0.74, "HSE06-D3(BJ)": -0.68, "rev-vdW-DF2": -0.8, "RPBE": -0.81}, "agreement": "The slab's 3 methods with dispersion agree on the sign, and span 0.12 eV, or 16% of r²SCAN+rVV10's value. RPBE, without dispersion, has the same sign as r²SCAN+rVV10."}, {"quantity": "segregation energy to the top atomic layer (a site that bears an adatom)", "definition": "As for the value before, at this site.", "eV": {"r²SCAN+rVV10": -0.6, "HSE06-D3(BJ)": -0.57, "rev-vdW-DF2": -0.63, "RPBE": -0.63}, "agreement": "The slab's 3 methods with dispersion agree on the sign, and span 0.06 eV, or 10% of r²SCAN+rVV10's value. RPBE, without dispersion, has the same sign as r²SCAN+rVV10."}, {"quantity": "segregation energy to the top atomic layer (a threefold site)", "definition": "As for the value before, at this site.", "eV": {"r²SCAN+rVV10": -1.44, "HSE06-D3(BJ)": -1.33, "rev-vdW-DF2": -1.34, "RPBE": -1.39}, "agreement": "The slab's 3 methods with dispersion agree on the sign, and span 0.11 eV, or 8% of r²SCAN+rVV10's value. RPBE, without dispersion, has the same sign as r²SCAN+rVV10."}, {"quantity": "segregation energy to the second atomic layer", "definition": "As for the value before, at this site.", "eV": {"r²SCAN+rVV10": -0.27, "HSE06-D3(BJ)": -0.27, "rev-vdW-DF2": -0.3, "RPBE": -0.3}, "agreement": "The slab's 3 methods with dispersion agree on the sign, and span 0.03 eV, or 11% of r²SCAN+rVV10's value. RPBE, without dispersion, has the same sign as r²SCAN+rVV10."}, {"quantity": "segregation energy to the third atomic layer", "definition": "As for the value before, at this site.", "eV": {"r²SCAN+rVV10": -0.24, "HSE06-D3(BJ)": -0.25, "rev-vdW-DF2": -0.2, "RPBE": -0.21}, "agreement": "The slab's 3 methods with dispersion agree on the sign, and span 0.05 eV, or 21% of r²SCAN+rVV10's value. RPBE, without dispersion, has the same sign as r²SCAN+rVV10."}], "notes": ["HSE06-D3(BJ)'s values are less sure, since the program warned of the state “As in the top atomic layer (a site that bears an adatom)”, the state “As in the top atomic layer (a threefold site)”, the state “As in the second atomic layer”, the state “As in the third atomic layer” and the state “As in the sixth atomic layer” (dispersion reference change)."], "states": {"about": "All of these are r²SCAN+rVV10's, unless a key names another method. An atom's number is its place in the cell, and a bonded neighbour is any atom within about 1.3 times the sum of the covalent radii, which at a saddle can be a mere contact. Bader's charges are left out where their basins were doubtful, and on a slab with covalent bonds between like atoms, where their signs can mislead. Löwdin's are on another scale, and are too positive by the electrons that their orbitals miss, as their mean shows. Atoms' moments are Hirshfeld's. A slab's gap and edges are those of the whole thin slab at its k-points, surface states and underside included, so they aren't the material's own. Those points omit Γ, so they can overstate even the slab's gap, and serve only to compare states. The dipole is the whole cell's, and is positive where its positive end is on top.", "each": [{"state": "As in an adatom's place", "formula": "Si₁₂₂AsH₁₂", "forms_relaxed_by_dft": 1, "bonded_neighbours_Å": {"As134": "Si4 2.57, Si2 2.57, Si6 2.57, Si16 2.66"}, "loewdin_charges_e": {"As134": 0.03, "mean of all atoms": 0.04}, "moments_muB": {"cell": 1.0, "As134": 0.27, "Si28": 0.15}, "gap_eV": {"r²SCAN+rVV10": 0.34, "HSE06-D3(BJ)": 0.62}, "band_edges_from_the_vacuum_eV": {"r²SCAN+rVV10": {"highest_filled": -5.06, "lowest_empty": -4.73}, "HSE06-D3(BJ)": {"highest_filled": -5.2, "lowest_empty": -4.58}}, "dipole_e_Å": -0.26, "positions_Å": "Si2 8.96 0.14 20.64; Si4 12.04 1.92 20.64; Si6 8.96 3.71 20.64; Si16 9.98 1.93 19.51; As134 9.99 1.92 22.18"}, {"state": "As in the top atomic layer (a site that bears an adatom)", "formula": "Si₁₂₂AsH₁₂", "forms_relaxed_by_dft": 1, "bonded_neighbours_Å": {"As6": "Si16 2.42, Si20 2.49, Si17 2.49, Si134 2.64"}, "loewdin_charges_e": {"As6": -0.03, "mean of all atoms": 0.04}, "moments_muB": {"cell": 1.0, "Si134": 0.31, "Si2": 0.12, "Si4": 0.12}, "gap_eV": {"r²SCAN+rVV10": 0.44, "HSE06-D3(BJ)": 0.73}, "band_edges_from_the_vacuum_eV": {"r²SCAN+rVV10": {"highest_filled": -4.87, "lowest_empty": -4.43}, "HSE06-D3(BJ)": {"highest_filled": -4.98, "lowest_empty": -4.25}}, "dipole_e_Å": -0.26, "positions_Å": "As6 8.93 3.74 20.81; Si16 9.99 1.91 19.63; Si17 6.54 3.71 20.15; Si20 10.16 5.80 20.15; Si134 10.05 1.80 22.21"}, {"state": "As in the top atomic layer (a threefold site)", "formula": "Si₁₂₂AsH₁₂", "forms_relaxed_by_dft": 1, "bonded_neighbours_Å": {"As3": "Si14 2.39, Si15 2.39, Si17 2.39"}, "loewdin_charges_e": {"As3": -0.1, "mean of all atoms": 0.04}, "moments_muB": {"cell": 1.0, "Si135": 0.35}, "gap_eV": {"r²SCAN+rVV10": 0.23, "HSE06-D3(BJ)": 0.48}, "band_edges_from_the_vacuum_eV": {"r²SCAN+rVV10": {"highest_filled": -4.61, "lowest_empty": -4.38}, "HSE06-D3(BJ)": {"highest_filled": -4.69, "lowest_empty": -4.21}}, "dipole_e_Å": -0.23, "positions_Å": "As3 5.55 1.92 21.19; Si14 6.62 0.07 20.14; Si15 3.39 1.95 20.15; Si17 6.60 3.80 20.15"}, {"state": "As in the second atomic layer", "formula": "Si₁₂₂AsH₁₂", "forms_relaxed_by_dft": 2, "bonded_neighbours_Å": {"As17": "Si3 2.44, Si29 2.45, Si7 2.45, Si6 2.47"}, "loewdin_charges_e": {"As17": 0.07, "mean of all atoms": 0.04}, "moments_muB": {"cell": 1.0, "Si134": 0.36}, "gap_eV": {"r²SCAN+rVV10": 0.26, "HSE06-D3(BJ)": 0.53}, "band_edges_from_the_vacuum_eV": {"r²SCAN+rVV10": {"highest_filled": -4.71, "lowest_empty": -4.45}, "HSE06-D3(BJ)": {"highest_filled": -4.81, "lowest_empty": -4.27}}, "dipole_e_Å": -0.3, "positions_Å": "Si3 5.54 1.90 21.32; Si6 9.02 3.71 20.77; Si7 5.41 5.81 20.71; As17 6.63 3.75 20.16; Si29 6.67 3.85 17.71"}, {"state": "As in the third atomic layer", "formula": "Si₁₂₂AsH₁₂", "forms_relaxed_by_dft": 2, "bonded_neighbours_Å": {"As28": "Si16 2.31, Si38 2.40, Si40 2.40, Si42 2.40"}, "loewdin_charges_e": {"As28": 0.05, "mean of all atoms": 0.04}, "moments_muB": {"cell": 1.0, "Si134": 0.45}, "gap_eV": {"r²SCAN+rVV10": 0.59, "HSE06-D3(BJ)": 0.9}, "band_edges_from_the_vacuum_eV": {"r²SCAN+rVV10": {"highest_filled": -5.02, "lowest_empty": -4.43}, "HSE06-D3(BJ)": {"highest_filled": -5.15, "lowest_empty": -4.25}}, "dipole_e_Å": -0.41, "positions_Å": "Si16 9.98 1.92 19.62; As28 9.99 1.92 17.30; Si38 11.16 -0.12 16.86; Si40 7.63 1.92 16.86; Si42 11.16 3.96 16.86"}, {"state": "As in the sixth atomic layer", "formula": "Si₁₂₂AsH₁₂", "forms_relaxed_by_dft": 2, "bonded_neighbours_Å": {"As63": "Si75 2.39, Si53 2.41, Si52 2.41, Si49 2.41"}, "loewdin_charges_e": {"As63": 0.04, "mean of all atoms": 0.04}, "moments_muB": {"cell": 1.0, "Si133": 0.36}, "gap_eV": {"r²SCAN+rVV10": 0.21, "HSE06-D3(BJ)": 0.48}, "band_edges_from_the_vacuum_eV": {"r²SCAN+rVV10": {"highest_filled": -4.72, "lowest_empty": -4.51}, "HSE06-D3(BJ)": {"highest_filled": -4.81, "lowest_empty": -4.33}}, "dipole_e_Å": -0.66, "positions_Å": "Si49 4.42 -0.02 14.58; Si52 7.79 1.92 14.57; Si53 4.43 3.86 14.57; As63 5.55 1.92 13.69; Si75 5.55 1.92 11.30"}]}, "notes_on_the_results": {"doubts": ["In the deep reference the dopant's carrier lies mostly on atoms of the surface. So that is no neutral dopant in the bulk, and each value depends on the reference's depth, through the two charges' attraction."]}, "run_times": ["r²SCAN+rVV10 relaxation in our DFT code, with the learned potential PET-MAD choosing the steps, 9 runs (135 atoms): 603 to 1,977 s each on 16 vCPUs (AMD EPYC 9755, Intel Xeon, Intel Xeon 6975P-C).", "r²SCAN+rVV10 single point in our DFT code, with a search for lower electronic states, 9 runs (135 atoms): 197 to 417 s each on 16 vCPUs (AMD EPYC, Intel Xeon).", "rev-vdW-DF2 single point in our DFT code, with a search for lower electronic states, 6 runs (135 atoms): 157 to 496 s each on 16 vCPUs (AMD EPYC, Intel Xeon).", "RPBE single point in our DFT code, with a search for lower electronic states, 6 runs (135 atoms): 112 to 219 s each on 16 vCPUs (AMD EPYC, Intel Xeon).", "HSE06-D3(BJ) single point in our DFT code, with a search for lower electronic states, 6 runs (135 atoms): 627 to 1,878 s each on 16 vCPUs (AMD EPYC, Intel Xeon)."]}